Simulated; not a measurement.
{"molecule": "Ir(CO)(PH3)", "what": "How carbonyl(phosphine)iridium ionises, takes up an electron and breaks into ions, in the gas", "formula": "CH3IrOP", "ligands": {"CO": "carbonyl", "PH3": "phosphine"}, "about": "Each species is calculated as one molecule in vacuum, in its lowest form found. Molecules are chosen to fill series, and some have never been made.", "series": ["The ions of M(CO)(PH3), in the gas", "The ions of Ir(CO)L (L neutral), in the gas", "Ions by the loss of CO from M(CO)(PH3), in the gas", "Ions by the loss of CO from Ir(CO)L (L neutral), in the gas", "Ions by the loss of PH3 from M(CO)(PH3), in the gas", "Ions by the loss of L from Ir(CO)L (L neutral), in the gas"], "method": {"program": "PySCF 2.15.1, with density fitting. Our own code converges most of its orbitals, by direct minimisation, moves the atoms, and does some of its sums in a faster order.", "structures": "Relaxed in ωB97X-D3(BJ) and def2-TZVP (def2-SVP on C and H past 12 atoms), with core potentials beyond Kr, and with diffuse s and p functions for an anion. Differences of its forces gave the harmonic vibrations. Hirshfeld's charges and spins rest on spherical, spin-restricted Hartree–Fock atoms in their ground configurations, with fractional fillings.", "search": "A neutral's shapes, conformers and spins were searched with the learned potential OrbMol-v2, and then with DFT. Each ion was relaxed in its likely spins, first in def2-SVP, from the neutral's structure, from forms that the potential proposed and, with up to 8 atoms, from stretched and bent ones. It's the lowest form that any start reached, even if its bonds changed. Other isomers weren't searched for, and may lie lower.", "energies": "Differences of single points on those structures, with all electrons and scalar relativity (X2C), in x2c-TZVPPall with diffuse s, p and d functions (on H, x2c-TZVPall with a diffuse s). Each electronic state is the lowest found in ωB97X-D3(BJ), and the other methods start from it. Open shells are unrestricted, and so is a singlet where that was found to lower it. The main method is ωB97M-V, whose VV10 term is added after convergence, and B2GP-PLYP is a double hybrid. Each species has the spin that is lowest in ωB97M-V, unless all three other functionals put another lower. PBE0, and r²SCAN more so, tend to spread a hole or an extra electron too widely, which makes such ions too stable. An anion counts only if it holds its electron, in ωB97M-V and at its own structure, since the energy of one that doesn't depends on the basis.", "CCSD(T)": "On BHandHLYP's determinant of the same state, in x2c-QZVPPall with diffuse s to f functions (on H, x2c-TZVPPall with diffuse s and p). The empty orbitals are cut to the natural ones with fillings over about 10⁻⁴, and MP2 adds the rest. The valence is correlated, with the outer core of groups 1 to 12 and the filled d shell of groups 13 and 14. It isn't extrapolated to a complete basis.", "shared_terms": "Every method's value includes the same spin–orbit shift, from two-component X2C with Boettger's screening, in a split-valence basis, with 30% exact and 70% non-collinear Slater exchange, whose spin part is scaled where a transition metal's spin would otherwise change. In tests that scaling itself lowered a state by up to 0.14 eV (2% of an ionisation energy), and which states had it isn't recorded. The shift can also miss much of a degenerate level's lowering, which matters most in small radicals of heavy metals. Adiabatic values and thresholds are for 0 K, with the same unscaled zero-point energies. Vertical ones have none. An affinity is positive where the anion lies below the neutral.", "neutrals_whose_search_was_refined_in_PBE0-D3(BJ)_in_dft": ["CO", "PH3"]}, "checks_against_measurements": ["On 24 measured vertical ionisation energies of transition metals' compounds (d⁰ and d¹⁰ halides and oxides, metallocenes and two carbonyls), ωB97M-V is off by a mean of 0.22 eV (2.3%), which passes the limit of 5% that was set beforehand, as do its trends. It had no case like this one, so this counts as unchecked.", "On 23 measured adiabatic ionisation energies of transition metals' compounds (small oxides, carbonyls, Cp compounds and three monofluorides), ωB97M-V is off by a mean of 0.22 eV (2.9%), which passes the limit of 5% that was set beforehand, as do its trends. It had no case like this one, so this counts as unchecked.", "On 36 measured adiabatic electron affinities of transition metals' compounds (mostly oxides and carbonyls, with only two halides), ωB97M-V is off by a mean of 0.20 eV (9.8%), which passes the limit of 12% that was set beforehand, as do its trends. It had no case like this one, so this counts as unchecked.", "On 14 measured vertical detachment energies (two thirds of them of metal halides' closed-shell anions), ωB97M-V is off by a mean of 0.13 eV (2.7%), but that is too few to judge. It gave no value for 1 more. Its mean signed error is -2.0%, and its largest is 0.22 eV. Its differences between related molecules are 17% off, and 5 of the 5 that are clearly not zero have the right sign. The other methods' mean errors are PBE0-D3(BJ) 11.1% on 14, r²SCAN-D4 15.0% on 14, B2GP-PLYP-D3(BJ) 5.4% on 14, CCSD(T) 1.2% on 14.", "On 16 measured thresholds of dissociative ionisation (of halomethanes, three hydrides and three carbonyls), ωB97M-V is off by a mean of 0.25 eV (2.1%), which passes the limit of 3% that was set beforehand, as do its trends. It had no case like this one, so this counts as unchecked.", "Vertical affinities and the other thresholds have no check of their own."], "check_of_the_search": "120 of these molecules, of up to 25 atoms, were drawn at random and calculated again from other starts, with twice the search. Of 63 main-group ones, 59 kept their ionisation energies and adiabatic affinity within 0.05 eV (about 0.5% of an ionisation energy), and in 1 a value changed by over 0.2 eV or only one search found the ion. Of 57 with a transition metal, 54 kept their ionisation energies and adiabatic affinity within 0.05 eV (about 0.5% of an ionisation energy), and in none a value changed by over 0.2 eV or only one search found the ion.", "check_in_a_second_code": "Psi4 1.11 repeated ωB97M-V's single points for 56 small molecules drawn at random, from its own first guess and with no search for the electronic state. Of 99 adiabatic ionisation energies and affinities, 88 agree within 0.02 eV (about 0.2% of an ionisation energy, or 1% of an affinity), and 9 differ by over 0.1 eV. In 8 of those Psi4's total energies are the higher, as they would be if it stopped in a higher state. The median difference is 0.3 meV. ", "doubts": ["Some of these results are doubtful; see the notes after them."], "ionisation": {"vertical_ionisation_energy": {"eV": {"ωB97M-V": 7.65, "PBE0-D3(BJ)": 7.69, "r²SCAN-D4": 7.79, "B2GP-PLYP-D3(BJ)": 7.9, "CCSD(T)": 7.85}, "agreement": "They agree on its sign, and span 0.25 eV (3% of ωB97M-V's).", "of_which_eV": {"spin–orbit": -0.04}}, "adiabatic_ionisation_energy": {"eV": {"ωB97M-V": 7.69, "PBE0-D3(BJ)": 7.6, "r²SCAN-D4": 7.62, "B2GP-PLYP-D3(BJ)": 7.61, "CCSD(T)": 7.6}, "agreement": "They agree on its sign, and span 0.09 eV (1% of ωB97M-V's).", "of_which_eV": {"zero-point": 0.05, "spin–orbit": 0.31}}, "the_orbital_that_is_emptied_in_ωB97M-V": {"percent_on": {"Ir 5d": 52, "Ir 6s": 43}, "rms_radius_Å": 1.5, "without_that_electron_it_is_a": "triplet"}}, "attachment": {"vertical_electron_affinity": {"eV": {"ωB97M-V": 0.42, "PBE0-D3(BJ)": 0.71, "r²SCAN-D4": 0.83, "B2GP-PLYP-D3(BJ)": 1.04, "CCSD(T)": 0.95}, "agreement": "They agree on its sign, and span 0.62 eV (148% of ωB97M-V's).", "of_which_eV": {"spin–orbit": -0.35}}, "anion's_vertical_detachment_energy": {"eV": {"ωB97M-V": 1.65, "PBE0-D3(BJ)": 1.8, "r²SCAN-D4": 1.92, "B2GP-PLYP-D3(BJ)": 2.2, "CCSD(T)": 2.08}, "agreement": "They agree on its sign, and span 0.55 eV (33% of ωB97M-V's).", "of_which_eV": {"spin–orbit": -0.27}}, "the_extra_electron's_orbital_in_the_relaxed_anion_in_ωB97M-V": {"percent_on": {"Ir 5d": 76, "Ir 6s": 18}, "rms_radius_Å": 1.4, "without_that_electron_it_is_a": "doublet"}}, "breaking": {"a_threshold_is": "The least energy that an electron has to bring, for two parts at rest in their lowest forms. An ion can appear later than that, since no barrier or rate of breaking is calculated, and attachment happens only at the molecule's resonances, which aren't calculated either. A negative threshold means that the step gives out energy. To break a bond into neutrals or an ion pair, an electron usually has to excite the molecule first, which can take several eV more than the energy given. Only the breaks that are listed were calculated, and another, such as one within a ligand or the loss of H2 or HX, may need less.", "breaks": [{"parts": [{"species": "Ir(PH3)", "name": "(phosphine)iridium", "spins": {"Ir(PH3)": "doublet", "Ir(PH3)⁺": "triplet", "Ir(PH3)⁻": "triplet"}, "in_ωB97M-V_eV": {"adiabatic ionisation energy": 7.26}}, {"species": "CO", "name": "carbon monoxide", "spins": {"CO": "singlet", "CO⁺": "doublet"}, "in_ωB97M-V_eV": {"adiabatic ionisation energy": 14.21}, "notes": ["No form of CO⁻ was found that holds its electron and lies less than 1 eV above CO, in ωB97X-D3(BJ) and without zero-point energy."]}], "thresholds": [{"bond dissociation energy at 0 K": "Ir(CO)(PH3) → Ir(PH3) + CO", "eV": {"ωB97M-V": 2.3, "PBE0-D3(BJ)": 2.58, "r²SCAN-D4": 2.7, "B2GP-PLYP-D3(BJ)": 2.5, "CCSD(T)": 2.29}, "agreement": "They agree on its sign, and span 0.41 eV (18% of ωB97M-V's).", "of_which_eV": {"zero-point": -0.09, "spin–orbit": 0.06}}, {"dissociative ionisation": "e⁻ + Ir(CO)(PH3) → Ir(PH3)⁺ + CO + 2 e⁻", "eV": {"ωB97M-V": 9.56, "PBE0-D3(BJ)": 9.9, "r²SCAN-D4": 10.13, "B2GP-PLYP-D3(BJ)": 9.99, "CCSD(T)": 9.79}, "of_which_eV": {"zero-point": -0.06, "spin–orbit": 0.0}}, {"dissociative ionisation": "e⁻ + Ir(CO)(PH3) → Ir(PH3) + CO⁺ + 2 e⁻", "eV": {"ωB97M-V": 16.52, "PBE0-D3(BJ)": 16.56, "r²SCAN-D4": 16.53, "B2GP-PLYP-D3(BJ)": 16.53, "CCSD(T)": 16.29}, "agreement": "They agree on its sign, and span 0.27 eV (2% of ωB97M-V's).", "of_which_eV": {"zero-point": -0.08, "spin–orbit": 0.06}}, {"of_which_eV": {"zero-point": -0.12, "spin–orbit": 0.03}}, {"eV": {"ωB97M-V": 16.0, "PBE0-D3(BJ)": 15.88, "r²SCAN-D4": 15.74, "B2GP-PLYP-D3(BJ)": 15.9, "CCSD(T)": 15.6}, "agreement": "They agree on its sign, and span 0.40 eV (3% of ωB97M-V's).", "of_which_eV": {"zero-point": -0.11, "spin–orbit": 0.03}}]}, {"parts": [{"species": "Ir(CO)", "name": "carbonyliridium", "spins": {"Ir(CO)": "doublet", "Ir(CO)⁺": "triplet", "Ir(CO)⁻": "singlet"}, "in_ωB97M-V_eV": {"adiabatic ionisation energy": 8.41}}, {"species": "PH3", "name": "phosphine", "spins": {"PH3": "singlet", "PH3⁺": "doublet"}, "in_ωB97M-V_eV": {"adiabatic ionisation energy": 9.85}, "notes": ["No form of PH3⁻ was found that holds its electron and lies less than 1 eV above PH3, in ωB97X-D3(BJ) and without zero-point energy."]}], "thresholds": [{"bond dissociation energy at 0 K": "Ir(CO)(PH3) → Ir(CO) + PH3", "eV": {"ωB97M-V": 1.77, "PBE0-D3(BJ)": 1.86, "r²SCAN-D4": 1.84, "CCSD(T)": 1.77}, "of_which_eV": {"zero-point": -0.09, "spin–orbit": -0.01}}, {"dissociative ionisation": "e⁻ + Ir(CO)(PH3) → Ir(CO)⁺ + PH3 + 2 e⁻", "eV": {"ωB97M-V": 10.18, "PBE0-D3(BJ)": 10.43, "r²SCAN-D4": 10.57, "B2GP-PLYP-D3(BJ)": 10.66, "CCSD(T)": 10.45}, "agreement": "They agree on its sign, and span 0.48 eV (5% of ωB97M-V's).", "of_which_eV": {"zero-point": -0.09, "spin–orbit": -0.04}}, {"dissociative ionisation": "e⁻ + Ir(CO)(PH3) → Ir(CO) + PH3⁺ + 2 e⁻", "eV": {"ωB97M-V": 11.62, "PBE0-D3(BJ)": 11.58, "r²SCAN-D4": 11.52, "B2GP-PLYP-D3(BJ)": 11.58, "CCSD(T)": 11.58}, "agreement": "They agree on its sign, and span 0.10 eV (1% of ωB97M-V's).", "of_which_eV": {"zero-point": -0.1, "spin–orbit": -0.01}}, {"eV": {"PBE0-D3(BJ)": 0.68, "r²SCAN-D4": 0.57, "B2GP-PLYP-D3(BJ)": 0.42, "CCSD(T)": 0.33}, "of_which_eV": {"zero-point": -0.09, "spin–orbit": 0.34}}, {"eV": {"ωB97M-V": 10.72, "PBE0-D3(BJ)": 10.4, "r²SCAN-D4": 10.24, "B2GP-PLYP-D3(BJ)": 10.1, "CCSD(T)": 10.14}, "agreement": "They agree on its sign, and span 0.62 eV (6% of ωB97M-V's).", "of_which_eV": {"zero-point": -0.1, "spin–orbit": 0.34}}]}], "notes": ["In ωB97M-V the lowest dissociative ionisation here is e⁻ + Ir(CO)(PH3) → Ir(PH3)⁺ + CO + 2 e⁻, at 9.56 eV. It's the lowest in the other methods too.", "In ωB97M-V the lowest dissociative attachment here is e⁻ + Ir(CO)(PH3) → Ir(CO)⁻ + PH3, at 0.88 eV. It's the lowest in the other methods too."]}, "structures": [{"species": "Ir(CO)(PH3)", "spin": "doublet", "⟨S²⟩_in_ωB97M-V": 0.75, "starts_relaxed": {"by the learned potential": 24, "by DFT": 6}, "in_ωB97X-D3(BJ)": {"parts": [{"part": "Ir", "count": 1, "Hirshfeld_charge_e": -0.17, "Hirshfeld_spin": 1.02}, {"part": "CO", "count": 1, "distances_Å": {"Ir–C": 1.883}, "Hirshfeld_charge_e": -0.05, "Hirshfeld_spin": -0.02}, {"part": "PH3", "count": 1, "distances_Å": {"Ir–P": 2.299}, "Hirshfeld_charge_e": 0.22, "Hirshfeld_spin": 0.01}], "angles_degrees": {"C–Ir–P": [178]}, "zero_point_energy_eV": 0.974, "harmonic_wavenumbers_cm⁻¹": "5 62 319 400 410 496 525 531 1035 1143 1145 2138 2497 2498 2501", "atoms_Å": "Ir 0.000 0.000 0.000; C 0.026 -0.774 -1.716; O 0.052 -1.251 -2.753; P 0.026 0.900 2.115; H 0.260 2.279 2.277; H 0.976 0.422 3.036; H -1.119 0.792 2.927"}}, {"species": "Ir(CO)(PH3)⁺", "spin": "singlet", "spins_relaxed": ["singlet", "triplet"], "electronic_energies_of_other_low_spins_over_this_one_eV": {"triplet": {"ωB97M-V": 0.22, "PBE0-D3(BJ)": 0.41, "r²SCAN-D4": 0.53, "B2GP-PLYP-D3(BJ)": 0.59}}, "starts_relaxed": {"by the learned potential": 36, "by DFT": 9}, "in_ωB97X-D3(BJ)": {"parts": [{"part": "Ir", "count": 1, "Hirshfeld_charge_e": 0.34}, {"part": "CO", "count": 1, "distances_Å": {"Ir–C": 1.804}, "Hirshfeld_charge_e": 0.13}, {"part": "PH3", "count": 1, "distances_Å": {"Ir–P": 2.185}}], "angles_degrees": {"C–Ir–P": [88]}, "zero_point_energy_eV": 1.024, "harmonic_wavenumbers_cm⁻¹": "82 124 415 450 504 565 627 658 1047 1105 1129 2202 2518 2541 2545", "atoms_Å": "Ir 0.000 0.000 0.000; C 1.190 0.136 -1.348; O 1.942 0.227 -2.192; P 1.190 1.462 1.105; H 1.333 2.723 0.509; H 2.510 1.091 1.399; H 0.637 1.749 2.363"}}, {"species": "Ir(CO)(PH3)⁻", "spin": "singlet", "spins_relaxed": ["singlet", "triplet"], "starts_relaxed": {"by the learned potential": 22, "by DFT": 7}, "in_ωB97X-D3(BJ)": {"parts": [{"part": "Ir", "count": 1, "Hirshfeld_charge_e": -0.46}, {"part": "CO", "count": 1, "distances_Å": {"Ir–C": 1.81}, "Hirshfeld_charge_e": -0.38}, {"part": "PH3", "count": 1, "distances_Å": {"Ir–P": 2.169}, "Hirshfeld_charge_e": -0.16}], "angles_degrees": {"C–Ir–P": [129]}, "zero_point_energy_eV": 0.948, "harmonic_wavenumbers_cm⁻¹": "78 81 405 418 438 528 557 634 1056 1131 1172 1916 2157 2348 2375", "atoms_Å": "Ir 0.000 0.000 0.000; C 0.878 -0.402 -1.531; O 1.684 -0.594 -2.366; P 0.817 0.657 1.899; H 1.664 1.797 1.830; H 1.775 -0.214 2.491; H 0.319 1.056 3.201"}}], "notes_on_the_results": {"doubts": ["ωB97M-V is 0.58 eV from CCSD(T) for e⁻ + Ir(CO)(PH3) → Ir(CO)⁻ + PH3⁺ + e⁻ (and over 0.35 eV for the anion's vertical detachment energy, the adiabatic electron affinity, the vertical electron affinity and 2 more thresholds), so the main value is unsure.", "The spin–orbit shift, which is only rough for a transition metal's ions, is 0.35 eV for the vertical electron affinity (and over 0.3 eV for the adiabatic ionisation energy, the adiabatic electron affinity and 2 thresholds).", "The singlet of Ir(PH3)⁻ lies too close to its triplet to be sure of its spin."]}, "run_times": ["search over shapes, conformers and spins, with the learned potential OrbMol-v2, 3 runs (3 to 7 atoms): 11 to 16 s each on 4 vCPUs (AMD EPYC, Intel Xeon).", "ωB97X-D3(BJ) relaxations of a neutral species, with its vibrations, and its single points in four functionals and with spin–orbit coupling, and its ions at that structure, its Hartree–Fock orbitals and its dipole in small fields, in PySCF, 5 runs (2 to 7 atoms): 21 to 1,512 s each on 4 vCPUs (AMD EPYC).", "CCSD(T) in a quadruple-zeta basis, in PySCF, 6 runs (7 atoms): 133 to 730 s each on 16 vCPUs (AMD EPYC, Intel Xeon).", "search over the ions' shapes, conformers and spins, with the learned potential OrbMol-v2, 4 runs (3 to 7 atoms): 14 to 37 s each on 4 vCPUs (AMD EPYC).", "ωB97X-D3(BJ) relaxations of a cation, with its vibrations, and its single points in four functionals and with spin–orbit coupling, in PySCF, 5 runs (2 to 7 atoms): 25 to 1,063 s each on 4 vCPUs (AMD EPYC).", "ωB97X-D3(BJ) relaxations of an anion, with its vibrations, and its single points in four functionals and with spin–orbit coupling, in PySCF, 3 runs (3 to 7 atoms): 401 to 847 s each on 4 vCPUs (AMD EPYC).", "CCSD(T) in a quadruple-zeta basis, in PySCF, 9 runs (3 to 5 atoms): 80 to 412 s each on 8 vCPUs (AMD EPYC, Intel Xeon).", "CCSD(T) in a quadruple-zeta basis, in PySCF, 4 runs (2 to 4 atoms): 7 to 11 s each on 4 vCPUs (AMD EPYC).", "ωB97X-D3(BJ) relaxations of an anion, in PySCF, 2 runs (2 to 4 atoms): 14 to 18 s each on 4 vCPUs (AMD EPYC)."]}